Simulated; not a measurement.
{"formula": "CsRb2AsCl6", "space_group": "P2_1/c", "property": "Bader charges", "method": {"name": "r²SCAN+rVV10, with Bader's analysis of the density", "program": "our DFT code", "known_error": "In our tests on over 100 crystals, our DFT code's and VASP's mean charges of an element differed by 0.01 e in the median, and by about 0.3 e at most, in perchlorates, where our DFT code's match a calculation with all the electrons."}, "notes": ["A Bader charge is not an oxidation state: in a salt it's usually smaller, and in an alloy it also counts how the atoms share the space.", "Our own script averages the atoms' charges, and gives any maximum of the density on a bond between two like atoms of a non-metal or metalloid to those atoms.", "The remaining notes are on the crystal's structure and ground state.", "The gap of a halide in r²SCAN+rVV10 is typically 25 to 35% too narrow, by our tests."], "structure": {"cell": {"a": 7.504, "b": 8.27, "c": 13.383, "beta": 128.11}, "sites": [["Cs", "2a", 0, 0, 0], ["Rb", "4e", 0.2759, 0.078, 0.7417], ["As", "2d", 0.5, 0, 0.5], ["Cl", "4e", 0.1452, 0.0737, 0.2867], ["Cl", "4e", 0.2728, 0.6584, 0.0456], ["Cl", "4e", 0.4512, 0.2486, 0.0885]], "relaxed_in": "r²SCAN+rVV10", "starting_structure": "a calculated one from the Alexandria database"}, "values": {"mean_charges_e": {"Cs": 0.87, "Rb": 0.87, "As": 1.38, "Cl": -0.66}, "mean_basin_volumes_Å3": {"Cs": 38.6, "Rb": 28.6, "As": 14.0, "Cl": 34.7}}, "ground_state": {"method": "r²SCAN+rVV10", "program": "our DFT code", "energy_above_hull_meV_per_atom": 65, "magnetic_order": "none"}, "notes_on_the_results": {"notes": ["The basins leave out 3% of the cell, where the density is under 0.001 electrons per bohr³."]}, "run_times": {"this_property": ["Our DFT code, r²SCAN+rVV10 single point with Bader charges (20 atoms, 60 k-points): 22 s on 16 vCPUs (Intel Xeon)."]}}